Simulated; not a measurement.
{"formula": "Ag2CdSiSe3S", "space_group": "Cm", "property": "band gap under pressure", "method": {"name": "r²SCAN+rVV10, from cells of slightly less and more volume with the shape and atoms relaxed, at 0 K", "program": "dft", "known_error": "In our tests of r²SCAN on nine mostly stiff crystals without moments, the gap's dE/d ln V was on average 1.0 eV from the measured one and its dE/dP 7 meV per GPa, though a soft crystal's error per GPa can be many times that."}, "notes": ["The remaining notes are on the crystal's structure and ground state.", "r²SCAN+rVV10 puts Cu's and Ag's filled d levels too high, so such a compound's gap is typically 0.6 to 1.1 eV too narrow, and can close."], "caution": "Some of these results are doubtful; see the notes after them.", "structure": {"cell": {"a": 8.05, "b": 8.149, "c": 7.134, "beta": 123.69}, "sites": [["Ag", "4b", 0, 0.2303, 0], ["Cd", "2a", 0.5122, 0, 0.4839], ["Si", "2a", 1.0114, 0, 0.4836], ["Se", "2a", 0.6703, 0, 0.2408], ["Se", "4b", 0.1157, 0.2221, 0.7178], ["S", "2a", 0.1257, 0, 0.2758]], "relaxed_in": "r²SCAN+rVV10", "starting_structure": "a calculated one from the Open Quantum Materials Database"}, "values": {"gap_slope_with_pressure_meV_per_GPa": 56.4, "gap_slope_with_log_volume_eV": -3.08, "least_direct_gap_slope_with_log_volume_eV": null, "hydrostatic_bulk_modulus_GPa": 54.6}, "ground_state": {"method": "r²SCAN+rVV10", "program": "dft", "energy_above_hull_meV_per_atom": 43, "band_gap_eV": 0.89, "magnetic_order": "none"}, "notes_on_the_results": {"notes": ["With 2% less and more volume (steps of 0.02 in ln V), and the shape and atoms relaxed, the pressure changes by +1.09 and −1.09 GPa, which is a bulk modulus of 54.6 GPa. Each 1% of volume changes a by 0.30%, b by 0.33% and c by 0.42%, and the angles too.", "The r²SCAN+rVV10 gap changes by +65 meV when squeezed and by −58 meV when stretched, so dE/d ln V is −3.08 eV and dE/dP is 56.4 meV per GPa.", "The least direct gap changes by +107 meV when squeezed and by −70 meV when stretched. Those make no single slope. The squeezed side alone gives a dE/d ln V of −5.36 eV and the stretched side −3.51, and neither counts as a result."]}, "run_times": {"this_property": ["r²SCAN+rVV10 relaxation in a fixed cell, 9 runs (8 atoms, 200 k-points): from 22 s (4 steps) to 39 s (5 steps) on 16 vCPUs, summing to 4.5 min.", "r²SCAN+rVV10 single point with band energies, 3 runs (8 atoms, 128 k-points, bands at 60 k-points): 8 to 12 s each on 16 vCPUs, summing to 29 s.", "Together these used 79 vCPU-minutes."]}}